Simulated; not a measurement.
{"formula": "CaIn2F6", "space_group": "C2/c", "property": "band gap under pressure", "method": {"name": "r²SCAN, from cells of slightly less and more volume with the shape and atoms relaxed, at 0 K", "program": "dft", "known_error": "In our tests of r²SCAN on nine mostly stiff crystals without moments, the gap's dE/d ln V was on average 1.0 eV from the measured one and its dE/dP 7 meV per GPa, though a soft crystal's error per GPa can be many times that."}, "notes": ["The remaining notes are on the crystal's structure and ground state.", "The gap of a halide in r²SCAN is typically 25 to 35% too narrow, by our tests."], "structure": {"cell": {"a": 7.491, "b": 13.956, "c": 5.615, "beta": 119.05}, "sites": [["Ca", "4e", 0, 0.0949, 0.25], ["In", "8f", 0.1176, 0.356, 0.0274], ["F", "8f", 0.1154, 0.1962, 0.0248], ["F", "8f", 0.1803, 0.3401, 0.4349], ["F", "8f", 0.1859, 0.0299, 0.7374]], "relaxed_in": "r²SCAN", "starting_structure": "a calculated one from the Alexandria database"}, "values": {"gap_slope_with_pressure_meV_per_GPa": 23.9, "gap_slope_with_log_volume_eV": -1.64, "least_direct_gap_slope_with_log_volume_eV": -1.96, "hydrostatic_bulk_modulus_GPa": 68.5}, "ground_state": {"method": "r²SCAN", "program": "dft", "energy_above_hull_meV_per_atom": 30, "band_gap_eV": 3.33, "magnetic_order": "none"}, "notes_on_the_results": {"notes": ["With 2% less and more volume (steps of 0.02 in ln V), and the shape and atoms relaxed, the pressure changes by +1.43 and −1.31 GPa, which is a bulk modulus of 68.5 GPa. Each 1% of volume changes a by 0.35%, b by 0.46% and c by 0.21%, and the angles too.", "The r²SCAN gap changes by +32 meV when squeezed and by −33 meV when stretched, so dE/d ln V is −1.64 eV and dE/dP is 23.9 meV per GPa.", "The least direct gap changes by +39 meV when squeezed and by −39 meV when stretched, so its dE/d ln V is −1.96 eV and its dE/dP is 28.6 meV per GPa."]}, "run_times": {"this_property": ["r²SCAN relaxation in a fixed cell, 7 runs (18 atoms, 175 k-points): from 12 s (1 step) to 30 s (5 steps) on 16 vCPUs (AMD EPYC), summing to 2.4 min.", "r²SCAN single point with band energies, 3 runs (18 atoms, 36 k-points): from 8 s (bands at 59 k-points) to 11 s (bands at 65 k-points) on 16 vCPUs (AMD EPYC), summing to 28 s.", "Together these used 46 vCPU-minutes."]}}